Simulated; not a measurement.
{"formula": "Hf5In2C3", "space_group": "R-3m", "property": "electric field gradients and quadrupole couplings", "method": {"name": "r²SCAN", "program": "dft", "known_error": "In our tests on 74 crystals, 83 quadrupole couplings of various elements lay typically 10% from the measured ones, and within 25% four times in five, though small ones can be far off."}, "notes": ["The gradients are for atoms at rest. Vzz is the tensor's principal value of largest size. A coupling is the size of eQVzz/h, for the isotope's tabulated quadrupole moment Q (Stone, IAEA, INDC(NDS)-0833, 2021). A site's number counts its element's sites in the structure's order.", "Spin–orbit coupling is left out, which can move the gradients at and beside Hf and In. In our tests it moved some heavy elements' by next to nothing, and Bi's in Bi₂Se₃ by over half."], "values": {"sites": {"Hf1": {"Vzz_1e21_V_per_m2": -1.51, "asymmetry": 0.0, "isotope": "177Hf", "quadrupole_coupling_size_MHz": 123, "highest_NQR_line_MHz": 26.4}, "Hf2": {"Vzz_1e21_V_per_m2": 11.1, "asymmetry": 0.0, "isotope": "177Hf", "quadrupole_coupling_size_MHz": 908, "highest_NQR_line_MHz": 195}, "Hf3": {"Vzz_1e21_V_per_m2": 13.5, "asymmetry": 0.0, "isotope": "177Hf", "quadrupole_coupling_size_MHz": 1102, "highest_NQR_line_MHz": 236}, "In": {"Vzz_1e21_V_per_m2": -25.6, "asymmetry": 0.0, "Vzz_axis": "along c", "isotope": "115In", "quadrupole_coupling_size_MHz": 478, "highest_NQR_line_MHz": 79.7}, "C1": {"Vzz_1e21_V_per_m2": 0.22, "asymmetry": 0.0}, "C2": {"Vzz_1e21_V_per_m2": 0.54, "asymmetry": 0.0}}}, "structure": {"cell": {"a": 3.314, "c": 52.266}, "sites": [["Hf", "3a", 0, 0, 0], ["Hf", "6c", 0, 0, 0.1901], ["Hf", "6c", 0, 0, 0.285], ["In", "6c", 0, 0, 0.096], ["C", "3b", 0, 0, 0.5], ["C", "6c", 0, 0, 0.3599]], "relaxed_in": "r²SCAN", "starting_structure": "a guess, made by putting other elements into another crystal's structure, and relaxing or resizing it with learned potentials"}, "ground_state": {"method": "r²SCAN", "program": "dft", "energy_above_hull_meV_per_atom": 0, "magnetic_order": "none"}, "notes_on_the_results": {"notes": ["By Löwdin's projections, In's p orbital along the axis of Vzz holds 1.06 electrons, and the two across it 0.64 each on average. These counts move charge from anions to cations, so they compare only between sites with like neighbours, and to about 0.03 electron. In our tests such counts followed large changes of a gradient, but not always those of about 10%.", "At Hf1, Hf2, Hf3, C1 and C2, a coarser mesh of k-points may change the gradient by up to a quarter, or by 0.04 × 10²¹ V/m² where it is small."]}, "run_times": {"this_property": ["r²SCAN single point with electric field gradients, 2 runs (10 atoms): 13 s (1,323 k-points) and 24 s (2,704 k-points) on 16 vCPUs (AMD EPYC).", "r²SCAN single point (10 atoms, 625 k-points): 39 s on 4 vCPUs (AMD EPYC).", "Together these used 12 vCPU-minutes."]}}